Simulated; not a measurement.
{"formula": "LaVS3", "space_group": "Pnma", "property": "orbital make-up of the electronic states", "method": {"name": "r²SCAN, with Löwdin's projections of the states", "program": "our DFT code", "known_error": "In our tests on 61 crystals, our DFT code and VASP agreed within 0.05 eV on a centre and 1 point on a share nine times in ten, but another choice of orbitals often changes a share by 10 to 60% of itself, and typically moves a centre by 0.1 eV, or by 0.3 for an early metal's d and 0.7 for a metal's p."}, "notes": ["Our DFT code projects the states on free atoms' orbitals, made orthogonal by Löwdin's method, and our own script averages over energy, so counts and shares are approximate.", "A shell's centre is the mean energy of the middle 80% of its filled states, over all its element's atoms, and its marks are the means around their 10% and 90% points. Its count includes its share of the bonds, so a formally empty shell has one too.", "The shares of the highest filled and the lowest empty state are means over any states that are degenerate with them. Those within 0.3 eV can differ, since a flatter band nearby can outweigh that state.", "The rest of the states lies in shells that aren't named, such as most elements' outer s, or in no orbital, as between the atoms. Most metals' empty p shells aren't projected on, so their neighbours' counts and shares take in part of that weight.", "The d shell of La is wide enough to take in part of the neighbours' states, so its weight in the filled states can be too high.", "The f shell of La is empty in the free atom, so its count is mixed in from other states, and its weight in the filled states depends much on the projection.", "The remaining notes are on the crystal's structure and ground state.", "r²SCAN can choose the wrong magnetic order, or give one to a crystal that really has none."], "caution": "The crystal's structure or ground state is in some doubt; see the notes after the results.", "structure": {"cell": {"a": 7.829, "b": 3.833, "c": 13.278}, "sites": [["La", "4c", 0.0811, 0.25, 0.168], ["V", "4c", 0.361, 0.25, 0.9527], ["S", "4c", 0.2049, 0.25, 0.7912], ["S", "4c", 0.3298, 0.25, 0.5048], ["S", "4c", 0.4755, 0.25, 0.1126]], "relaxed_in": "r²SCAN", "starting_structure": "a calculated one from the Materials Project"}, "values": {"filled_shells": {"La 5d": {"electrons_per_atom": 1.8, "centre_eV": null, "lower_mark_eV": null, "upper_mark_eV": -1.9}, "La 4f": {"electrons_per_atom": 0.2, "centre_eV": -2.24, "lower_mark_eV": -4.0, "upper_mark_eV": -0.9}, "V 3d": {"electrons_per_atom": 3.7, "centre_eV": -2.09, "lower_mark_eV": -5.4, "upper_mark_eV": -0.4}, "S 3p": {"electrons_per_atom": 4.7, "centre_eV": -3.16, "lower_mark_eV": -5.0, "upper_mark_eV": -1.4}}, "shares_within_0.3_eV_of_the_valence_band_top_percent": {"V 3d": 61, "S 3p": 33, "La 5d": 2, "La 4f": 1, "the rest": 3}, "shares_within_0.3_eV_of_the_conduction_band_bottom_percent": {"V 3d": 76, "S 3p": 18, "La 5d": 3, "La 4f": 1, "the rest": 2}, "shares_of_the_highest_filled_state_percent": {"V 3d": 55, "S 3p": 39, "La 4f": 1, "La 5d": 1, "the rest": 3}, "shares_of_the_lowest_empty_state_percent": {"V 3d": 74, "S 3p": 20, "La 4f": 1, "the rest": 4}, "other_spins_edge_below_the_valence_band_top_eV": 0.19, "other_spins_edge_above_the_conduction_band_bottom_eV": 0.1, "top_and_bottom_have_opposite_spins": false}, "ground_state": {"method": "r²SCAN", "program": "our DFT code", "energy_above_hull_meV_per_atom": 0, "magnetic_order": "ferromagnetic", "kind_of_order_is_decided_in_this_method": false}, "notes_on_the_results": {"notes": ["Part of La 5d lies far down, among the s bands, which pull its lower mark down to −12.6 eV, and can pull its centre too, which comes out at −4.45 eV, so neither is given as a value.", "Energies are from the valence-band top, and states are counted down to −12 eV, or −17 for La 5d, V 3d and S 3p. A shell may have gaps between its marks, so its centre is a mean and needn't be a level. Weight in a distant band can pull a mark far out, and the centre too.", "The remaining notes are on the crystal's structure and ground state.", "The magnetic order is undecided, since the lowest states are too close to rank with confidence.", "The gap depends on the order: in r²SCAN and on the same k-points, another state, with opposed spins and no net moment, has a gap that is 0.15 eV wider.", "Without a U, the gap in r²SCAN of a compound with moments on an open d shell can be several times too narrow."]}, "run_times": {"this_property": ["Our DFT code, r²SCAN single point with density of states (20 atoms, 96 k-points, 525-point k-mesh for the density of states, spin-polarised): 90 s on 16 vCPUs (AMD EPYC)."]}}